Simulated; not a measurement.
{"formula": "SrMg3Br8", "space_group": "R-3m", "property": "relaxed structure and formation energy", "method": {"name": "r²SCAN+rVV10", "program": "dft", "known_error": "On layered crystals in our tests, it missed measured formation enthalpies by 0.08 eV per atom and volumes by 1.9% on average. Its competing phases and elements may have used any of our builds. Put on one zero, their energies agreed within 0.13 meV per atom in nine of ten, but about one magnetic run in fifty ended in another state."}, "notes": ["A learned potential took the relaxation's first steps, and DFT finished it. No distortion of lower symmetry was looked for, except any that an order of spins or orbitals brings, so the crystal may be unstable against one.", "The hull is built from a list of measured and predicted phases of these elements, in the same method. Most of those were relaxed by a learned potential and then loosely by DFT, which in a few left the potential's cell as it was.", "A label such as Br1 counts that element's sites, in the structure's order.", "The formation energy is relative to fcc Sr (ferromagnetic in r²SCAN+rVV10, unlike the real metal; the moments lower that metal by about 8 meV per Sr atom), hcp Mg and solid Br₂.", "Our list of phases has no other structure of this formula, so none was compared.", "The gap of a halide in r²SCAN+rVV10 is typically 25 to 35% too narrow, by our tests."], "structure": {"cell": {"a": 8.04, "c": 18.771}, "sites": [["Sr", "3a", 0, 0, 0], ["Mg", "9e", 0.5, 0, 0], ["Br", "6c", 0, 0, 0.2537], ["Br", "18h", 0.1514, 0.8486, 0.5857]], "relaxed_in": "r²SCAN+rVV10", "before_relaxation": {"source": "a calculated one from the Alexandria database", "space_group": "C2/m", "cell": {"a": 14.11, "b": 8.142, "c": 8.508, "beta": 124.78}, "sites": [["Sr", "2a", 0, 0, 0], ["Mg", "2b", 0, 0.5, 0], ["Mg", "4e", 0.25, 0.25, 0], ["Br", "4i", 0.2574, 0, 0.2199], ["Br", "4i", 0.2599, 0, 0.787], ["Br", "8j", 0.0153, 0.2729, 0.7802]]}}, "values": {"formation_energy_eV_per_atom": -1.831, "energy_above_hull_meV_per_atom": 57, "cohesive_energy_eV_per_atom": 3.43, "band_gap_eV": 4.63, "gap_is_direct": true, "least_direct_gap_eV": 4.63, "density_g_per_cm3": 3.79, "volume_Å3_per_atom": 29.19, "magnetic_order": "none", "dimensions_of_bonding": 2, "is_polar": false, "nearest_neighbours_Å": {"Mg–Br": 2.69, "Sr–Br": 2.96}, "neighbours": {"Sr": "6 Br at 2.96 Å [SrBr₆ octahedron, angles 84 to 96°]", "Mg": "6 Br (4 at 2.69 and 2 at 2.76 Å) [MgBr₆ octahedron, angles 85 to 95°]", "Br1": "3 Mg at 2.76 Å", "Br2": "2 Mg at 2.69 Å and 1 Sr at 2.96 Å"}, "lowest_mixture_of_other_formulas": [{"formula": "MgBr2", "space_group": "P-3m1", "share_of_atoms": 0.75, "formation_energy_eV_per_atom": -1.71, "structure_is_from": "the Materials Project"}, {"formula": "SrBr2", "space_group": "P4/n", "share_of_atoms": 0.25, "formation_energy_eV_per_atom": -2.424, "structure_is_from": "the Materials Project"}], "energy_above_that_mixture_meV_per_atom": 57}, "notes_on_the_results": {"notes": ["The crystal's relaxation began in space group C2/m with 12 atoms in the primitive cell, and ended within 0.03 Å of the higher symmetry of space group R-3m.", "Through its 6 Br, Sr shares edges with 6 Mg. Through its 6 Br, Mg shares edges with 2 Sr and 4 Mg.", "The strongest bonds, judged by their lengths, form layers, and the shortest contact between those is Br–Br at 3.85 Å.", "No moments survive from a start with parallel spins.", "The band gap is direct, at Γ."]}, "run_times": {"relaxation_and_ground_state": ["The learned potential PET-MAD, first guess at the structure, which DFT may not use (12 atoms): 13 s on 4 vCPUs (Intel Xeon).", "r²SCAN+rVV10 single point (12 atoms, 3×3×3 k-mesh, spin-polarised): 21 s on 4 vCPUs (Intel Xeon).", "r²SCAN+rVV10 relaxation, 2 runs (12 atoms): 7 s (3×3×3 k-mesh, 6 steps) and 10 s (5×5×5 k-mesh, 2 steps) on 16 vCPUs (Intel Xeon).", "r²SCAN+rVV10 single point with band energies (12 atoms, 3×3×3 k-mesh, bands at 76 k-points): 6 s on 16 vCPUs (Intel Xeon).", "r²SCAN+rVV10 single point with band energies (12 atoms, 3×3×3 k-mesh, bands at 5 k-points): 13 s on 4 vCPUs (Intel Xeon).", "Together these used 9.3 vCPU-minutes."]}}